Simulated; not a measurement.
{"formula": "In8Ga5Sn", "space_group": "I-4", "property": "Mössbauer parameters", "of": {"nucleus": "119Sn"}, "method": {"name": "r²SCAN", "program": "dft", "known_error": "In our tests its isomer shifts missed 27 measured ones by 0.12 mm/s on average, and its splittings were typically a quarter off, and too large for tin(II)."}, "notes": ["The parameters are for atoms at rest. Velocities are for the γ ray of 23.87 keV. The splitting has the sign of eQVzz, for the excited level's tabulated quadrupole moment Q of −132 mb (Stone, IAEA, INDC(NDS)-0833, 2021).", "The isomer shift is against CaSnO₃ or SnO₂, from the density at the nucleus by a straight line that is fitted to the measured shifts of 27 sites. How well it ranks similar crystals hasn't been tested.", "Spin–orbit coupling is left out, which can move the gradients at and beside In and Sn. In our tests it moved some heavy elements' by next to nothing, and Bi's in Bi₂Se₃ by over half.", "The remaining notes are on the crystal's structure and ground state.", "r²SCAN puts grey tin, the reference for Sn, about 0.1 eV per atom too far below white tin, the metal (against the real difference in Mehl et al., arXiv:2010.07168). So a metal's formation energy can be about 0.1 eV too high for each Sn atom, as our fit to measured intermetallics also finds, with a wide scatter. That changes its energy above the hull only where elemental Sn is a competing phase."], "values": {"sites": {"Sn": {"isomer_shift_mm_per_s": 2.7, "quadrupole_splitting_mm_per_s": -0.21, "Vzz_1e21_V_per_m2": 2.55, "asymmetry": 0, "Vzz_axis": "along c"}}}, "structure": {"cell": {"a": 8.776, "c": 8.821}, "sites": [["In", "8g", 0.0776, 0.325, 0.9412], ["In", "8g", 0.0838, 0.1606, 0.2946], ["Ga", "2a", 0, 0, 0], ["Ga", "8g", 0.1324, 0.2478, 0.6158], ["Sn", "2c", 0, 0.5, 0.25]], "relaxed_in": "r²SCAN", "starting_structure": "a calculated one from the Alexandria database"}, "ground_state": {"method": "r²SCAN", "program": "dft", "energy_above_hull_meV_per_atom": 98, "magnetic_order": "none"}, "notes_on_the_results": {"notes": ["By Löwdin's projections, Sn's valence shell holds 1.50 s and 2.36 p electrons, of which the p orbital along the axis of Vzz holds 0.76 electrons, and the two across it 0.80 each on average. These counts move charge from anions to cations, so they compare only between sites with like neighbours, and to about 0.03 electron. In our tests an imbalance of under 0.2 electron followed the gradient poorly. In a few test crystals an s electron was worth about +3.6 mm/s of shift, and a p electron −0.4."]}, "run_times": {"this_property": ["r²SCAN single point with electric field gradients, 2 runs (14 atoms): 39 s (256 k-points) and 63 s (500 k-points) on 16 vCPUs (Intel Xeon).", "r²SCAN single point (14 atoms, 256 k-points): 32 s on 16 vCPUs (Intel Xeon).", "Together these used 36 vCPU-minutes."]}}